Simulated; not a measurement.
{"formula": "AlF3", "space_group": "R-3c", "property": "relaxed structure and formation energy", "method": {"name": "r²SCAN", "program": "dft", "known_error": "On oxides and halides in our tests, it missed measured formation enthalpies by 0.07 eV per atom and volumes by 1% on average. Its competing phases and elements may have used any of our builds. Put on one zero, their energies agreed within 0.13 meV per atom in nine of ten, but about one magnetic run in fifty ended in another state."}, "notes": ["The hull is built from a list of measured and predicted phases of these elements, in the same method. Most of those were relaxed by a learned potential and then loosely by DFT, which in a few left the potential's cell as it was.", "The formation energy is relative to fcc Al and F₂ molecules.", "The gap of a halide in r²SCAN is typically 25 to 35% too narrow, by our tests."], "values": {"formation_energy_eV_per_atom": -3.87, "energy_above_hull_meV_per_atom": 0, "cohesive_energy_eV_per_atom": 5.43, "band_gap_eV": 9.08, "gap_is_direct": true, "least_direct_gap_eV": 9.08, "density_g_per_cm3": 3.25, "volume_Å3_per_atom": 10.74, "magnetic_order": "none", "dimensions_of_bonding": 3, "is_polar": false, "nearest_neighbours_Å": {"Al–F": 1.8}, "neighbours": {"Al": "6 F at 1.80 Å [AlF₆ octahedron]", "F": "2 Al at 1.80 Å (153° apart)"}, "shortest_distances_of_other_pairs_Å": {"Al–Al": 3.5}, "lowest_mixture_of_other_formulas": [{"formula": "F2", "space_group": "C2/c", "share_of_atoms": 0.75, "formation_energy_eV_per_atom": -0.048, "structure_is_from": "the Materials Project"}, {"formula": "Al", "share_of_atoms": 0.25}], "energy_above_that_mixture_meV_per_atom": -3833}, "measured": ["Measured at an unlisted temperature: a = 4.930 Å and c = 12.446 Å (Daniel et al., Journal of Physics Condensed Matter, 1990; COD 1000467). The relaxed volume is 1.6% smaller. In the measured cell, the relaxed fractional coordinates put every atom within 0.07 Å of its measured place.", "The measured enthalpy of formation is −3.913 eV per atom, at room temperature, taken here to be of the form with space group R-3c (quoted by Friedrich et al., arXiv:1811.08952, 2018).", "The measured heat capacity is 18.77 J/(K·mol of atoms), at 298.15 K (quoted by the CRC Handbook of Chemistry and Physics, 2000).", "The measured standard entropy is 16.62 J/(K·mol of atoms), at 298.15 K (quoted by the CRC Handbook of Chemistry and Physics, 2000).", "The measured refractive index is 1.377, for light of 589 nm polarised along c (quoted by Jacobsen et al., Mineralogical Magazine, 2014).", "The measured refractive index is 1.377, for light of 589 nm polarised in the basal plane (quoted by Jacobsen et al., Mineralogical Magazine, 2014).", "The measured isotropic chemical shift of its F atoms is −172 ppm, relative to CFCl₃, by magic-angle-spinning NMR (quoted by Sadoc et al., arXiv:1105.1645, 2011).", "A measured enthalpy of formation is usually for about 298 K, and from the elements in their standard states. It includes zero-point motion and the heat that the compound and its elements take up from 0 K, which a calculated formation energy leaves out.", "Measured: band gap 11.0 eV (approximate value).", "Measured: cohesive energy 5.3571 eV per atom (298 K, enthalpy of atomisation at 298.15 K).", "Measured: cohesive energy 2067.5 kJ/mol (298.15 K, enthalpy of atomisation at 298 K).", "Measured: cohesive energy 2067.5 kJ/mol (298 K, enthalpy of atomisation at 298.15 K).", "Measured: density 3.1 g/cm³ (trigonal).", "Measured: density 3.07 g/cm³ (288 to 298 K).", "Measured: formation enthalpy -1510.4 kJ/mol (single crystal, 298.15 K, fluorine combustion calorimetry).", "Measured: formation enthalpy -1504.1 kJ/mol, or -3.8972 eV/atom (hexagonal, 298 K).", "Measured: formation enthalpy -355.8 kcal/mol (298 K).", "Measured: volume 10.90 Å³/atom (diffraction).", "Measured: volume 10.92 Å³/atom (diffraction)."], "structure": {"cell": {"a": 4.883, "c": 12.483}, "sites": [["Al", "6b", 0, 0, 0], ["F", "18e", 0.4135, 0, 0.25]], "relaxed_in": "r²SCAN", "before_relaxation": {"source": "a calculated one from the Materials Project", "space_group": "C2/c", "cell": {"a": 8.761, "b": 5.106, "c": 4.981, "beta": 124.18}, "sites": [["Al", "4c", 0.25, 0.25, 0], ["F", "4e", 0, 0.7375, 0.25], ["F", "8f", 0.2425, 0.0536, 0.3037]]}}, "notes_on_the_results": {"notes": ["DFT reaches this structure both by itself and after a learned potential has taken the relaxation's first steps. No distortion of lower symmetry was looked for, except any that an order of spins or orbitals brings, so the crystal may be unstable against one.", "The crystal's relaxation began in space group C2/c with 8 atoms in the primitive cell, and ended within 0.03 Å of the higher symmetry of space group R-3c.", "Through its 6 F, Al shares corners with 6 Al (Al–F–Al 153°).", "Another structure of this formula, a measured one (COD 1000238) in space group Cmcm, lies 7 meV per atom above the crystal.", "The relaxed crystal is itself among the listed phases, one from the Materials Project, and the Materials Project or the COD lists a sample in its space group.", "No moments survive from a start with parallel spins.", "The band gap is direct, at Γ."]}, "run_times": {"relaxation_and_ground_state": ["The learned potential PET-MAD, first guess at the structure, which DFT may not use (8 atoms): 14 s on 4 vCPUs (Intel Xeon).", "r²SCAN single point, 3 runs (8 atoms): from 6 s (432 k-points) to 8 s (5×5×5 k-mesh, spin-polarised) on 4 vCPUs (AMD EPYC), summing to 21 s.", "r²SCAN relaxation, 2 runs (8 atoms): 8 s (4×4×4 k-mesh, 7 steps) and 9 s (5×5×5 k-mesh, 8 steps) on 4 vCPUs (AMD EPYC).", "r²SCAN single point with band energies, 2 runs (8 atoms, 5×5×5 k-mesh): 5 s (bands at 3 k-points) and 7 s (bands at 101 k-points) on 4 vCPUs (AMD EPYC).", "Together these used 4.3 vCPU-minutes."]}}